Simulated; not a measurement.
{"fragment": "Ru(C2H5)Cp(CO)2", "formula": "RuC9H10O2", "covered_by": "O*, 15 in the cell, or 8.9 a nm²", "abbreviations": {"Cp": "cyclopentadienyl, C5H5"}, "face": "Ru(10-15)", "about": "Part of a network of reactions for the thermal atomic layer deposition of Ru on itself. The slab was cut from the crystal at rev-vdW-DF2's lattice (a = 2.711, c = 4.276 Å), and is 7.2 Å thick, with its lowest 50% of atoms held. It has narrow (0001) terraces, between steps of both close-packed sorts. In rev-vdW-DF2's tests of this slab with Cl, CO and an adatom, a finer k-mesh than the energies' moved an energy of adsorption by up to 0.01 eV (0.6%), a wider cell (where the site was the same) by 0.01 eV (0.6%), and more held layers by 0.13 eV (7.0%), where the percentages are of those energies' mean size.", "method": "Plane-wave PAW DFT in our DFT code. rev-vdW-DF2 made the structures and vibrations, from starts that learned potentials proposed, and r²SCAN+rVV10, optB88-vdW and RPBE are single points on those structures. optB88-vdW is close kin to rev-vdW-DF2, so their agreement shows little. RPBE has no dispersion, so it binds large fragments too weakly, to the slab and to each other. A star marks what is adsorbed. Energies are electronic, with no zero-point energy unless they say so. PET-MAD ran with D3 dispersion. The slab is Ru100, with its lowest 50 atoms held, in a cell of 1.69 nm² by 27.5 Å, with a dipole correction. Its k-mesh is 2×2 shifted for structures and 2×2 shifted for energies, which are extrapolated from a Gaussian smearing of 0.2 eV. Each energy had a search for lower electronic states. rev-vdW-DF2's also tested for a magnet, and the other methods have spin only where it found one. In a bond or a structure the slab's atoms are marked (s) and the layer's (l), and z is from the slab's highest atom under the layer alone. Atoms count as bonded within 1.22 times the sum of their covalent radii plus 0.1 Å, and hollows of different stacking aren't told apart. Wavenumbers are with the slab held still, so by the reduced mass the stretch of a bond to one of its atoms is too low, by up to about half where that atom is much the lighter. The layer is held still too, so the stretch of a heavy atom's bond to one of its light atoms can be several times too low. The layer's copies are spectators, and whatever the equation names is added to them. Every structure has that same count, which stay whole on the slab but are arranged anew, and its energy is taken against the layer alone, as its own search arranged it, which needn't be the lowest way. What is added can squeeze the spectators into the rest of a small cell, which can cost more than on a wide face at this coverage. Only a metal atom that is added, bare or in a complex, may bond to spectators, and not if one of its ligands is their like. Any other bond to one counts as another species, and so as another step. Whether such a layer would form, or last at a process's temperature, isn't tested here.", "the_layer_alone_in_rev-vdW-DF2": {"copies_by_their_bonds": {"O to 3 Ru": 12, "O to 2 Ru": 3}}, "known_errors": ["Against 9 binding energies of H, O and small molecules on Ru, Rh and Ir, derived from measurements, the mean absolute error was 0.33 eV (29% of the mean size) in rev-vdW-DF2, 0.49 (43%) in r²SCAN+rVV10, 0.33 (29%) in optB88-vdW and 0.29 (25%) in RPBE. In rev-vdW-DF2, all of them were too strong. RPBE's error is mostly that of NH₃ and two alkanes, which it binds too weakly or not at all. In rev-vdW-DF2, 7 differences between them of over 0.2 eV (0.61 on average) were 25% off, and 100% had the right sign. So rev-vdW-DF2 missed our pass mark (0.2 eV and 25%, with differences under 50% off and 85% right in sign). Trends between faces are barely tested. No measured case had a halogen, a precursor or a large ligand, or was on Mo or a compound.", "In all 26 whole reactions that were checked against tabulated enthalpies (of metal halides, carbonyls and RuO₄), all four methods put the way from the gaseous precursor to the film too far uphill, by a mean 1.6 to 1.9 eV a molecule (47% to 57% of the mean size). Their spread doesn't show this error, and how it's shared among the steps is unknown.", "That check is of clean faces. Among spectators only two values were checked, water's binding among O on Ru and CO's barrier to burning among O on Rh (with 0.44 of a layer, against the measured 0.5), and the mean absolute error was 0.18 eV (20% of the mean size) in rev-vdW-DF2, 0.33 (37%) in r²SCAN+rVV10, 0.18 (21%) in optB88-vdW and 0.27 (30%) in RPBE. These are too few for a pass.", "A lower arrangement may exist. A fragment that is no step's reactant has seldom had such a start.", "Of 161 random states and tops on covered faces, a search twice as long from another seed found one lower by over 0.1 eV for 29 (18%), by 1.12 eV at most, and only a higher one for 25. It found one for 1 of the 2 that had none.", "In 14 random cases with no spin in the narrower cells, VASP's r²SCAN+rVV10 gave the saddles' heights over their two ends within 0.008 eV of this program's on average (1.0% of their mean size), and 0.04 eV at worst."], "search": "The learned potential PET-MAD relaxed 56 starts, and then 32 changes to the lowest. The starts brought the free molecule down onto the layer or into a hole in it, or took its poses from the clean face, so a lower form may lie behind a barrier. Another learned potential relaxed the lowest again. DFT relaxed 6 of the proposed structures.", "reaction": "Ru(C2H5)Cp(CO)2(g) → Ru(C2H5)Cp(CO)2*", "its_energy_eV": {"covered": {"rev-vdW-DF2": -1.95, "r²SCAN+rVV10": -2.13, "optB88-vdW": -2.06, "RPBE": -0.1, "range": "2.03 eV, 130% of their mean size (0.18 eV without RPBE)", "signs": "agree"}}, "entrance": "PET-MAD pressed the molecule through the layer onto the slab and lifted it off in several ways, and DFT relaxed only the highest point of the lowest one or two, with the height of its centre held and springs that keep its bonds from stretching far, which can raise it. A point whose layer then moved by over 0.8 Å is passed over, so the easiest way in may be lower. It lay 3.8 Å from the slab, and at -0.27 eV against the free molecule in rev-vdW-DF2. So no clear barrier over the gas was seen, but the potential may hide one further in.", "in_rev-vdW-DF2": {"bonded": "Ru to 2 Ru; C to 1 Ru (×2); O to 1 Ru", "bonded_on_the_clean_face": "Ru to 4 Ru; C to 1 Ru (×4); O to 1 Ru (×2); C to 3 Ru", "bonds_to_the_slab_Å": {"Ru1–Ru(s)": [2.7, 2.9], "C19–Ru(s)": [2.04], "O20–Ru(s)": [2.29], "C21–Ru(s)": [2.19]}, "own_bonds_Å": {"Ru1–C2": 2.23, "C2–C5": 1.51, "Ru1–C9": 2.35, "Ru1–C11": 2.32, "C9–C11": 1.42, "Ru1–C13": 2.23, "C11–C13": 1.43, "Ru1–C15": 2.25, "C13–C15": 1.44, "Ru1–C17": 2.31, "C9–C17": 1.43, "C15–C17": 1.42, "Ru1–C19": 1.97, "C19–O20": 1.21, "Ru1–C21": 1.99, "C21–O22": 1.17}, "bader_charge_e": 0.08, "bader_charges_e": {"Ru1": 0.71, "C2": -0.1, "C5": 0.04, "C9": -0.09, "C11": -0.07, "C13": -0.1, "C15": -0.08, "C17": -0.08, "C19": 0.64, "O20": -1.08, "C21": 0.81, "O22": -1.06}, "work_function_eV": {"the_layer_alone": 5.91, "with_it": 5.35}, "wavenumbers_cm-1": "43 54 59 74 94 111 115 133 150 160 188 209 253 269 271 292 303 337 359 376 416 432 466 507 556 564 577 715 802 813 815 844 850 908 919 945 956 993 997 1022 1040 1051 1108 1165 1237 1242 1337 1345 1370 1402 1414 1425 1433 1434 1594 1855 2922 2968 3007 3026 3051 3075 3130 3145 3150 3161", "to_the_nearest_spectators_Å": ["H7–O(l) 2.49", "C21–O(l) 2.70", "H12–O(l) 2.86"], "structure_Å": "Ru1 0.00 0.00 2.24; C2 -1.32 -1.07 3.68; H3 -0.61 -1.65 4.27; H4 -1.72 -0.25 4.29; C5 -2.45 -1.95 3.18; H6 -3.17 -1.40 2.54; H7 -2.10 -2.82 2.62; H8 -3.01 -2.32 4.05; C9 1.72 1.60 2.21; H10 2.01 2.24 1.37; C11 2.27 0.33 2.54; H12 3.05 -0.19 1.98; C13 1.64 -0.12 3.74; H14 1.86 -1.05 4.26; C15 0.73 0.90 4.17; H16 0.11 0.87 5.06; C17 0.76 1.95 3.21; H18 0.16 2.86 3.23; C19 0.16 -1.85 1.58; O20 0.41 -3.01 1.85; C21 -1.79 0.80 1.87; O22 -2.78 1.22 2.33; Ru(s) 0.20 -0.99 -0.26; Ru(s) -1.04 1.33 -0.12; Ru(s) 1.38 -3.36 -0.19; O(l) -2.65 -2.63 0.20; O(l) -0.85 3.09 0.79; O(l) 4.20 -1.76 -0.12"}, "notes": ["Ru(C2H5)Cp(CO)2* is bound differently on the clean face (Ru to 4 Ru; C to 1 Ru (×4); O to 1 Ru (×2); C to 3 Ru), so the two faces' values are of unlike states."], "run_times": ["a search for a fragment's layers with the learned potential PET-MAD (140 atoms): 4,876 s on 16 vCPUs (AMD EPYC).", "anneals by molecular dynamics, and relaxations with a learned potential, and not DFT (115 atoms): 141 s on one shared H100.", "relaxations with a learned potential, and not DFT, 2 runs (115 to 137 atoms): 1 to 2 s each on one shared H100.", "rev-vdW-DF2 relaxation of a slab in our DFT code, 11 runs (115 to 137 atoms): 132 to 6,301 s each on 16 vCPUs (AMD EPYC, Intel Xeon).", "rev-vdW-DF2 single point on a slab in our DFT code, with a search for lower electronic states, 7 runs (115 to 137 atoms): 60 to 1,878 s each on 16 vCPUs (AMD EPYC, Intel Xeon).", "a search for a fragment's poses with the learned potential PET-MAD (122 atoms): 2,779 s on 16 vCPUs (AMD EPYC).", "a search for a fragment's poses among spectators with the learned potential PET-MAD (137 atoms): 2,905 s on 16 vCPUs (Intel Xeon).", "r²SCAN+rVV10 single point on a slab in our DFT code, with a search for lower electronic states, 4 runs (115 to 137 atoms): 395 to 594 s each on 16 vCPUs (AMD EPYC, Intel Xeon).", "optB88-vdW single point on a slab in our DFT code, with a search for lower electronic states, 4 runs (115 to 137 atoms): 91 to 149 s each on 16 vCPUs (AMD EPYC, Intel Xeon).", "RPBE single point on a slab in our DFT code, with a search for lower electronic states, 4 runs (115 to 137 atoms): 87 to 150 s each on 16 vCPUs (AMD EPYC, Intel Xeon).", "rev-vdW-DF2 force constants of an adsorbate by finite differences in our DFT code, 4 runs (137 atoms): 1,630 to 3,610 s each on 16 vCPUs (AMD EPYC, Intel Xeon).", "rev-vdW-DF2 relaxation with a molecule's height held in our DFT code, with the learned potential PET-MAD choosing the steps, 2 runs (137 atoms): 953 to 1,698 s each on 16 vCPUs (Intel Xeon)."]}